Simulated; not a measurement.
{"formula": "DyNi4Si", "space_group": "Cmmm", "property": "Bader charges", "method": {"name": "r²SCAN, with Bader's analysis of the density", "program": "our DFT code", "known_error": "In our tests on ten compounds of lanthanides with 4f in the core, our DFT code's charge on the lanthanide was 0.03 to 0.08 e higher than VASP's, and no other element's differed by more."}, "notes": ["A Bader charge is not an oxidation state: in a salt it's usually smaller, and in an alloy it also counts how the atoms share the space.", "Our own script averages the atoms' charges, and gives any maximum of the density on a bond between two like atoms of a non-metal or metalloid to those atoms.", "Electrons between the atoms, as in an electride, count as an atom's unless the density has a maximum there.", "The remaining notes are on the crystal's structure and ground state.", "Dy is calculated as trivalent, with its 4f electrons held in the core, so their moment and levels are left out. Its PAW file is pslibrary's, regenerated with an added f projector that was set by agreement with VASP."], "values": {"mean_charges_e": {"Dy": 1.61, "Ni": -0.42, "Si": 0.08}, "mean_basin_volumes_Å3": {"Dy": 14.9, "Ni": 12.8, "Si": 13.1}}, "structure": {"cell": {"a": 5.01, "b": 8.085, "c": 3.915}, "sites": [["Dy", "2a", 0, 0, 0], ["Ni", "4f", 0.25, 0.25, 0.5], ["Ni", "4i", 0, 0.3411, 0], ["Si", "2c", 0.5, 0, 0.5]], "relaxed_in": "r²SCAN", "starting_structure": "a calculated one from the Materials Project"}, "ground_state": {"method": "r²SCAN", "program": "our DFT code", "energy_above_hull_meV_per_atom": 0, "magnetic_order_without_4f_moments": "none"}, "run_times": {"this_property": ["Our DFT code, r²SCAN single point with Bader charges (6 atoms, 1,080 k-points): 30 s on 4 vCPUs (AMD EPYC)."]}}